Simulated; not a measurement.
{"guest": "Ag", "face": "Mo(111)", "about": "Ag in place of Mo, from the face inwards. That bears on whether it gathers at the face of a growing film of Mo, or is buried in it. The face was cut from the crystal with a = 3.15 Å.", "method": "Plane-wave PAW DFT in VASP 6.6.1, with its usual datasets at 450 eV. rev-vdW-DF2 made the structures, from the proposals of the learned potential PET-MAD. RPBE, BEEF-vdW and r²SCAN+rVV10 are single points on those, with all lengths scaled to each one's own lattice. The face is an ideal one, in a small cell with no other defect, and energies are electronic unless they say otherwise. The slab is Mo36, 9.7 Å thick with its lowest 9 atoms held, in a cell of 0.52 nm² by 23.5 Å. Its k-mesh is 3×3 for structures and 5×5 for energies, which are extrapolated from a Gaussian smearing of 0.2 eV, and have a dipole correction. The slab's runs have no spin, and each state was tested for a magnet from one start in rev-vdW-DF2. As the clean slab relaxed, an atom moved by 0.34 Å from the ideal cut. Against rev-vdW-DF2's, lengths are +0.9% in RPBE, +0.6% in BEEF-vdW, +0.0% in r²SCAN+rVV10. The guest is counted from solid Ag, and the atom that it replaces from solid Mo.", "search": "One Mo atom was replaced in each of 4 of its planes. At each site, PET-MAD relaxed 32 starts up to 1.5 Å off the site, and DFT the lowest one or two that stayed within 2.4 Å of it and left the other atoms on theirs. Any structure in which whole planes of the film had slid was set aside, even if lower, since these values are for the unfaulted film. The guest may be lower between the atoms, on top of the face, or where a neighbour has filled the site, none of which is sought here, and nor is any barrier.", "known_errors": ["Our check against measurements, mostly quoted ones, had only lone atoms in pure metals, with no halogen and only two on a lattice site. It added the interstitials' zero-point energies. For the deepest H's energy against the enthalpy of solution in the bulk, in 14 cases (H), rev-vdW-DF2 was off by a mean 0.11 eV (24% of their mean size), and by 21% in the changes between them, which met our mark. The first figure is 42% in RPBE, 52% in BEEF-vdW and 23% in r²SCAN+rVV10. For the face's state against the deepest, beside the enthalpy of segregation, in 15 cases (C, S, Si and H), rev-vdW-DF2 was off by a mean 0.29 eV (23% of their mean size), and by 56% in the changes between them, which missed our mark. The first figure is 25% in RPBE, 25% in BEEF-vdW and 30% in r²SCAN+rVV10. Those on a lattice site were off by 0.70 eV (50%) and 0.75 eV (79%), against measurements that we had marked beforehand as weak.", "In random samples, the differences between a case's states and tops moved by a mean 0.01 eV (1% of their mean size) and at most 0.10 eV, in 174 cases, with two more k-points each way in rev-vdW-DF2. Lone atoms' formation energies then moved by a mean 0.01 eV (1% of their mean size) and at most 0.14 eV, in 171 cases. The Bader charges' grid wasn't tested.", "Our DFT code, a second code with its own datasets, differed on the energies between states and tops by a mean 0.02 eV (1% of their mean size) and at most 0.14 eV, in 122 cases, and in r²SCAN+rVV10 by a mean 0.02 eV (1% of their mean size) and at most 0.15 eV, in 122 cases. It didn't repeat the formation energies.", "On lattice sites, a larger slab moved those differences in rev-vdW-DF2 by a mean 0.11 eV (13% of their mean size) and at most 0.53 eV, in 18 cases, and the formation energies by a mean 0.09 eV (5% of their mean size) and at most 0.59 eV, in 20 cases.", "Between the atoms, a larger slab moved those differences in rev-vdW-DF2 by a mean 0.08 eV (4% of their mean size) and at most 0.37 eV, in 9 cases, and the formation energies by a mean 0.05 eV (4% of their mean size) and at most 0.20 eV, in 9 cases.", "With three times the starts, on the same potential, 1 of 119 states and 1 of 15 tops were new or over 0.05 eV lower."], "sites": [{"site_under_the_outermost_atoms_Å": 0.0, "the_guest_lies": "in the site", "formation_energy_eV": {"rev-vdW-DF2": -0.24, "RPBE": -0.25, "BEEF-vdW": -0.26, "r²SCAN+rVV10": -0.12, "range": "0.14 eV, 64% of their mean size", "signs": "agree"}, "energy_over_that_at_5.2_Å_eV": {"rev-vdW-DF2": -2.4, "RPBE": -2.52, "BEEF-vdW": -2.59, "r²SCAN+rVV10": -2.47, "range": "0.19 eV, 8% of their mean size", "signs": "agree"}, "in_rev-vdW-DF2": {"move_off_the_site_Å": 0.37, "height_over_the_clean_face's_outermost_atoms_Å": 0.37, "nearest_neighbours_Å": {"Mo": [2.76, 2.87, 2.87, 2.87, 3.14, 3.14, 3.14]}, "bader_charge_e": -0.35, "largest_move_of_a_film_atom_Å": 0.08, "it_and_its_neighbours_Å": "Ag 0.00 0.00 0.37; Mo 0.00 0.00 -2.39; Mo -2.65 0.00 -0.74; Mo 1.32 -2.29 -0.74; Mo 1.32 2.29 -0.74; Mo -1.26 -2.18 -1.51; Mo -1.26 2.18 -1.51; Mo 2.52 0.00 -1.51"}}, {"site_under_the_outermost_atoms_Å": 0.7, "the_guest_lies": "in the site", "formation_energy_eV": {"rev-vdW-DF2": 0.94, "RPBE": 0.98, "BEEF-vdW": 1.02, "r²SCAN+rVV10": 1.05, "range": "0.11 eV, 11% of their mean size", "signs": "agree"}, "energy_over_that_at_5.2_Å_eV": {"rev-vdW-DF2": -1.22, "RPBE": -1.29, "BEEF-vdW": -1.3, "r²SCAN+rVV10": -1.3, "range": "0.08 eV, 6% of their mean size", "signs": "agree"}, "in_rev-vdW-DF2": {"move_off_the_site_Å": 0.26, "height_over_the_clean_face's_outermost_atoms_Å": -0.46, "nearest_neighbours_Å": {"Mo": [2.74, 2.74, 2.74, 2.79, 2.79, 2.8, 2.93, 3.23, 3.23, 3.24]}, "bader_charge_e": -0.61, "largest_move_of_a_film_atom_Å": 0.13, "it_and_its_neighbours_Å": "Ag 0.00 0.00 -0.46; Mo -1.35 -2.34 -0.01; Mo 2.70 0.01 -0.01; Mo -1.35 2.34 -0.01; Mo 1.31 -2.26 -1.45; Mo -2.61 0.01 -1.45; Mo 1.30 2.27 -1.45; Mo 0.00 0.01 -3.39; Mo -1.27 -2.20 -2.46; Mo 2.54 0.00 -2.46; Mo -1.27 2.21 -2.46"}}, {"site_under_the_outermost_atoms_Å": 2.5, "the_guest_lies": "in the site", "formation_energy_eV": {"rev-vdW-DF2": 2.22, "RPBE": 2.33, "BEEF-vdW": 2.39, "r²SCAN+rVV10": 2.39, "range": "0.17 eV, 7% of their mean size", "signs": "agree"}, "energy_over_that_at_5.2_Å_eV": {"rev-vdW-DF2": 0.06, "RPBE": 0.06, "BEEF-vdW": 0.07, "r²SCAN+rVV10": 0.04, "range": "0.03 eV, of values near zero", "signs": "agree"}, "in_rev-vdW-DF2": {"move_off_the_site_Å": 0.04, "height_over_the_clean_face's_outermost_atoms_Å": -2.49, "nearest_neighbours_Å": {"Mo": [2.69, 2.74, 2.76, 2.76, 2.76, 2.83, 2.83, 2.83, 3.07, 3.07, 3.07, 3.09, 3.09, 3.09]}, "bader_charge_e": -0.55, "largest_move_of_a_film_atom_Å": 0.2, "it_and_its_neighbours_Å": "Ag 0.00 0.00 -2.49; Mo 0.00 0.00 0.20; Mo 0.00 0.00 -5.24; Mo 1.31 -2.27 -3.35; Mo -2.62 0.00 -3.35; Mo 1.31 2.27 -3.35; Mo -1.30 -2.25 -1.39; Mo 2.60 0.00 -1.39; Mo -1.30 2.26 -1.39; Mo -2.50 0.00 -0.71; Mo 1.25 -2.17 -0.71; Mo 1.25 2.17 -0.71; Mo -1.27 -2.20 -4.24; Mo 2.54 0.00 -4.24; Mo -1.27 2.20 -4.24"}}, {"site_under_the_outermost_atoms_Å": 5.2, "the_guest_lies": "in the site", "formation_energy_eV": {"rev-vdW-DF2": 2.16, "RPBE": 2.27, "BEEF-vdW": 2.32, "r²SCAN+rVV10": 2.35, "range": "0.19 eV, 8% of their mean size", "signs": "agree"}, "in_rev-vdW-DF2": {"move_off_the_site_Å": 0.07, "height_over_the_clean_face's_outermost_atoms_Å": -5.12, "nearest_neighbours_Å": {"Mo": [2.71, 2.76, 2.78, 2.78, 2.78, 2.79, 2.79, 2.79, 3.11, 3.11, 3.11, 3.2, 3.2, 3.2]}, "bader_charge_e": -0.61, "largest_move_of_a_film_atom_Å": 0.09, "it_and_its_neighbours_Å": "Ag 0.00 0.00 -5.12; Mo 0.00 0.00 -7.84; Mo 0.00 0.00 -2.36; Mo -1.32 2.28 -4.24; Mo -1.32 -2.28 -4.24; Mo 2.63 0.00 -4.24; Mo -2.61 0.00 -6.12; Mo 1.30 2.26 -6.12; Mo 1.30 -2.26 -6.12; Mo -2.55 0.00 -3.34; Mo 1.27 2.21 -3.34; Mo 1.27 -2.21 -3.34; Mo -1.28 2.21 -7.05; Mo -1.28 -2.21 -7.05; Mo 2.55 0.00 -7.05"}}], "run_times": ["rev-vdW-DF2 single points on a crystal at several volumes in VASP, 2 runs (1 atoms): 347 to 353 s each on 16 vCPUs (AMD EPYC).", "RPBE single points on a crystal at several volumes in VASP, 2 runs (1 atoms): 25 to 27 s each on 16 vCPUs (AMD EPYC).", "BEEF-vdW single points on a crystal at several volumes in VASP, 2 runs (1 atoms): 414 to 420 s each on 16 vCPUs (AMD EPYC).", "r²SCAN+rVV10 single points on a crystal at several volumes in VASP, 2 runs (1 atoms): 94 to 118 s each on 16 vCPUs (AMD EPYC).", "a search with the learned potential PET-MAD, 5 runs (36 atoms): 27 to 44 s each on 16 vCPUs (AMD EPYC, Intel Xeon).", "rev-vdW-DF2 relaxation of a slab in VASP, with the learned potential PET-MAD choosing the steps, 7 runs (36 atoms): 427 to 1,129 s each on 16 vCPUs (AMD EPYC, Intel Xeon).", "rev-vdW-DF2 single point on a slab in VASP, with Bader's charges by critic2, 5 runs (36 atoms): 460 to 833 s each on 16 vCPUs (AMD EPYC, Intel Xeon).", "RPBE, BEEF-vdW and r²SCAN+rVV10 single points on a slab in VASP, 5 runs (36 atoms): 1,402 to 2,655 s each on 16 vCPUs (AMD EPYC).", "rev-vdW-DF2 test for spin in VASP, 5 runs (36 atoms): 836 to 8,706 s each on 16 vCPUs (AMD EPYC, Intel Xeon)."]}